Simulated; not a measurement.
{"formula": "USe2Br", "space_group": "Cmcm", "property": "electric field gradients and quadrupole couplings", "method": {"name": "r²SCAN+rVV10", "program": "dft", "known_error": "In our tests on 74 crystals, none a known magnet or with a U, 83 quadrupole couplings lay typically 10% from the measured ones, but small ones can be far off, and in four salts with nearly degenerate d orbitals Fe's Mössbauer splittings were mostly 1.6 to 3 times too large."}, "notes": ["The gradients are for atoms at rest. Vzz is the tensor's principal value of largest size. A coupling is the size of eQVzz/h, for the isotope's tabulated quadrupole moment Q (Stone, IAEA, INDC(NDS)-0833, 2021).", "Spin–orbit coupling is left out, which can move the gradients at and beside U. In our tests it moved some heavy elements' by next to nothing, and Bi's in Bi₂Se₃ by over half.", "The gradients are those of the magnetic state, whose order, uneven filling of the orbitals or slight distortion can give a site a gradient or an asymmetry that the structure's symmetry forbids. Where it makes a site's atoms differ, the largest is given. An NQR line leaves out the hyperfine field of that order, which would split it.", "The remaining notes are on the crystal's structure and ground state.", "A partly filled 5f shell has several states in r²SCAN, and a calculation can end in one that is up to 0.1 eV per atom above the lowest, with another gap and another ranking of the magnetic orders.", "The ground state's moments on uranium are the spins alone, without the orbital moments that spin–orbit coupling brings. The real moments on uranium, and their order, may be quite different, or they may vanish.", "r²SCAN puts the filled 5f levels of uranium too high and the empty ones too low, which can close a gap.", "r²SCAN+rVV10 can give a metal moments that are too large, or that the real one lacks, and can choose the wrong order."], "caution": "Some of these results are doubtful; see the notes after them.", "values": {"sites": {"U": {"Vzz_1e21_V_per_m2": null}, "Se": {"Vzz_1e21_V_per_m2": 10.0, "asymmetry": 0.02}, "Br": {"Vzz_1e21_V_per_m2": -13.0, "asymmetry": 0.04, "Vzz_axis": "along c", "isotope": "79Br", "quadrupole_coupling_size_MHz": 96.7, "highest_NQR_line_MHz": 48.4}}}, "structure": {"cell": {"a": 3.878, "b": 12.795, "c": 8.596}, "sites": [["U", "4c", 0, 0.2449, 0.25], ["Se", "8f", 0, 0.1502, 0.5682], ["Br", "4c", 0, 0.5797, 0.25]], "relaxed_in": "r²SCAN+rVV10", "starting_structure": "a calculated one from the Alexandria database"}, "ground_state": {"method": "r²SCAN+rVV10", "program": "dft", "energy_above_hull_meV_per_atom": 113, "magnetic_order": "antiferromagnetic", "kind_of_order_is_decided_in_this_method": false}, "notes_on_the_results": {"notes": ["In 10²¹ V/m², Vzz comes out as −18.8 (asymmetry 0.01) at U. That isn't given as a value, since the f shell may be partly filled, and this calculation can't be relied on for which of its orbitals are filled.", "By Löwdin's projections, Br's p orbital along the axis of Vzz holds 1.79 electrons, and the two across it 1.68 each on average. These counts move charge from anions to cations, so they compare only between sites with like neighbours, and to about 0.03 electron. In our tests an imbalance of under 0.2 electron followed the gradient poorly.", "At Se, a coarser mesh of k-points may change the gradient by up to a quarter, or by 0.04 × 10²¹ V/m² where it is small.", "The remaining notes are on the crystal's structure and ground state.", "The magnetic order is undecided, since the lowest states are too close to rank with confidence."]}, "run_times": {"this_property": ["r²SCAN+rVV10 single point with electric field gradients, 2 runs (16 atoms, spin-polarised): 38 s (216 k-points) and 73 s (468 k-points) on 16 vCPUs (AMD EPYC).", "r²SCAN+rVV10 single point (16 atoms, 216 k-points, spin-polarised): 41 s on 16 vCPUs (AMD EPYC).", "Together these used 41 vCPU-minutes."]}}